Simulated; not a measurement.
{"material": "amorphous SiO₂/largely crystalline HfO₂ with an oxide layer of 75% Ca and 25% Zr", "family": "dipole layers between amorphous silica and largely crystalline hafnia", "design": {"dopant": "Ca", "codopant": "Zr", "share": 25}, "added_cations_1e14_per_cm2": {"Ca": 5.44, "Zr": 1.81}, "method": "Learned potentials made this structure. NEP89 quenched the two films, and PET-MAD relaxed them, and then, with every mass set to 25 u, melted the middle of the stack at 5000 K, held it at 3200 K for 4.5 ps, cooled it to 1400 K in 9 ps and then to 100 K, and relaxed it. r²SCAN at 500 eV (PAW, Γ point, dipole correction) then relaxed it for up to 12 steps, towards 0.12 eV/Å. Atoms tagged 0 stayed where the potentials put them, and those tagged 2 moved as one body. The undoped stacks' and crystalline oxides' values were calculated beforehand in the DFT code, with the same PAW files. A threshold shift is the vacuum step of a blank, which is the same stack with a layer of HfO₂, less this stack's.", "check_against_measurements": "This method missed its check: for six elements, differences between mean shifts were 0.32 V off, where 0.25 was allowed and predicting no change gives 0.44. That supports a large change's direction, and not its size. The other quantities are unchecked. No measured shift was compared for Ca. No measured shift was compared for Zr.", "limits": "There is no silicon channel, gate metal or fixed charge, and the layer was put at the interface by hand. The potentials have no explicit long-range electrostatics. PET-MAD's energies favour large dipoles more than r²SCAN's do, so it probably exaggerates differences between layers. The slab's free faces can set its gap. The melt's height is fixed by an assumed volume for each oxide, which the added thickness mostly repeats.", "note": "This is one small glass. Its step scatters from glass to glass by 0.6 to 1.2 V, depending on the layer, so only the mean of many is a prediction. A state's shares are as the DFT code divides it among the atoms, and another division would give other shares.", "zero_of_the_shifts": "The blank only adds HfO₂ to HfO₂, which should shift nothing, yet its vacuum step lies 0.26 ± 0.05 V from that of the stack with no layer, for an unknown cause. So the zero of these shifts is unsure by about that much, and those from the blank were mostly more negative than the measured ones.", "threshold_shift_of_all_cells_V": {"mean": -0.646, "standard_error": 0.07, "cells": 127, "mean_from_the_stack_with_no_layer": -0.382}, "r2SCAN": {"vacuum_step_hafnia_less_silica_eV": -0.95, "slab_gap_eV": 3.862, "highest_filled_state_shares": {"Si": 0.01, "O": 0.95, "Hf": 0.02, "Ca": 0.01, "Zr": 0.01}, "lowest_empty_state_shares": {"Si": 0.0, "O": 0.45, "Hf": 0.46, "Ca": 0.08, "Zr": 0.01}, "threshold_shift_V": -0.982, "largest_force_left_eV_per_angstrom": 0.117, "dopants": {"Ca": {"effective_coordination_number": 5.04, "oxygen_bond_angstrom": 2.365, "share_of_its_oxygens_on_Si": 0.38, "share_of_its_oxygens_on_Hf": 0.81}, "Zr": {"effective_coordination_number": 5.74, "oxygen_bond_angstrom": 2.14, "share_of_its_oxygens_on_Si": 0.17, "share_of_its_oxygens_on_Hf": 0.83}}, "Si_O_Si_bridges": 43, "oxygens_on_one_Si": 11, "O_O_bonds": 0}, "structure_from_the_learned_potentials": {"cell_angstrom": [10.5, 10.5, 29.0], "elements": "Si O O O O Si Si O O O Si O Si O O Si Si O Si Si O O O O O O O Si O O Si O O O O O O O Si O Si Si O O Si O Si O O O O Si O O O O Si O O O Si O O Si O O Si O O Si Si Si O Hf Hf O O O O O O O O Hf O Hf O O O O O Hf O Hf O Hf O O O O O Hf Hf O O Hf Hf O O O O O Hf Hf O O O O Hf Hf O O O O Hf Hf O O O O Hf Hf O O Hf Hf O Hf Hf O O O Hf O Ca O Ca O Ca Zr O Ca Ca Ca O O O O O Zr O O", "tags": "000001011011011100101010101100101100001101100101011011011110000110100100221222121111112221212121122121112212111222111122122112111222222112212211111111111111111111", "positions_angstrom": [[2.89, 8.423, 5.94], [7.888, 6.806, 6.288], [8.286, 2.009, 7.267], [9.665, 8.575, 5.792], [4.387, 8.602, 5.365], [10.198, 3.513, 11.778], [6.776, 9.222, 8.822], [4.364, 3.986, 9.476], [2.804, 4.202, 13.506], [8.072, 8.752, 7.958], [2.434, 9.638, 11.043], [9.176, 4.02, 10.602], [1.938, 3.24, 7.007], [6.919, 10.222, 10.065], [2.66, 7.621, 17.387], [8.858, 5.495, 10.071], [1.843, 8.073, 8.481], [3.144, 2.26, 6.528], [8.454, 6.991, 11.88], [1.388, 6.0, 6.482], [5.688, 2.04, 10.755], [4.971, 0.527, 5.775], [1.877, 9.152, 12.493], [1.742, 9.541, 5.583], [7.47, 5.935, 10.93], [8.966, 5.626, 8.477], [9.728, 6.631, 10.874], [2.509, 3.874, 15.103], [0.643, 9.047, 7.94], [0.4, 2.81, 6.703], [0.186, 1.1, 10.338], [2.182, 4.626, 6.244], [5.608, 7.828, 12.148], [9.483, 2.743, 12.966], [7.006, 9.18, 5.53], [5.868, 2.868, 6.219], [1.496, 6.551, 8.014], [10.315, 5.756, 6.184], [2.336, 8.104, 13.671], [6.167, 8.041, 9.804], [8.16, 8.385, 6.364], [4.392, 1.449, 11.632], [9.567, 0.524, 11.242], [10.125, 0.452, 6.312], [8.85, 5.644, 6.853], [3.181, 2.334, 10.948], [0.329, 9.528, 6.402], [2.385, 8.31, 10.015], [4.987, 1.571, 8.279], [0.711, 2.59, 10.904], [2.466, 6.68, 12.852], [9.874, 1.693, 7.284], [3.879, 10.398, 11.297], [6.259, 10.103, 12.524], [2.157, 7.042, 5.505], [8.082, 8.537, 11.69], [6.522, 9.024, 11.286], [2.61, 4.948, 10.925], [0.5, 4.778, 12.424], [5.635, 9.435, 7.695], [4.702, 1.822, 6.686], [6.578, 3.609, 8.581], [3.113, 8.473, 7.557], [2.056, 5.172, 12.463], [1.522, 0.188, 10.289], [1.97, 3.516, 8.592], [2.826, 3.6, 10.004], [10.328, 1.296, 8.769], [8.047, 4.34, 6.389], [5.435, 2.741, 9.323], [7.188, 3.207, 7.111], [5.518, 9.542, 6.082], [3.436, 2.102, 21.808], [10.436, 0.632, 23.201], [3.27, 7.438, 19.25], [6.932, 2.102, 21.812], [5.181, 4.59, 23.577], [5.187, 7.031, 23.628], [5.079, 8.236, 19.989], [5.188, 9.839, 23.574], [7.554, 1.968, 14.795], [3.713, 8.587, 14.343], [7.293, 0.845, 18.548], [5.453, 1.912, 18.458], [6.293, 4.442, 14.869], [10.404, 9.428, 19.194], [10.433, 4.63, 21.62], [10.43, 7.353, 21.815], [10.441, 9.881, 21.616], [0.545, 0.789, 19.008], [1.689, 9.836, 23.571], [5.686, 8.703, 14.027], [3.433, 4.631, 21.622], [3.324, 4.182, 19.464], [10.434, 2.105, 21.814], [8.446, 7.478, 17.847], [1.579, 3.207, 20.012], [3.434, 7.351, 21.818], [8.682, 4.59, 23.576], [7.218, 5.926, 17.184], [6.938, 7.349, 21.809], [9.808, 2.546, 15.015], [7.827, 5.728, 15.212], [1.809, 8.81, 19.919], [1.688, 1.778, 23.624], [3.437, 0.632, 23.199], [5.633, 2.607, 14.814], [8.68, 7.034, 23.635], [8.602, 6.256, 19.506], [6.798, 8.606, 17.846], [9.043, 3.438, 19.888], [3.44, 9.876, 21.617], [6.934, 5.883, 23.204], [8.682, 3.22, 22.103], [5.79, 1.517, 16.53], [7.209, 9.606, 15.094], [4.364, 5.717, 18.606], [0.301, 4.579, 18.002], [6.933, 0.634, 23.203], [8.684, 8.47, 22.1], [3.512, 2.521, 18.353], [1.682, 4.586, 23.576], [8.688, 9.842, 23.568], [5.277, 3.447, 19.93], [10.436, 5.539, 19.674], [1.684, 8.467, 22.1], [0.093, 7.366, 18.43], [4.862, 0.303, 19.319], [9.535, 0.46, 14.913], [5.182, 1.783, 23.63], [5.183, 3.222, 22.102], [5.187, 8.468, 22.101], [1.678, 7.028, 23.63], [6.935, 9.879, 21.619], [10.429, 5.882, 23.206], [6.617, 9.663, 19.448], [8.601, 8.872, 19.939], [1.685, 3.22, 22.1], [3.431, 5.881, 23.207], [2.218, 5.334, 15.82], [8.682, 1.782, 23.63], [6.935, 4.627, 21.621], [10.303, 2.663, 18.63], [3.951, 3.472, 15.698], [9.509, 8.76, 14.578], [9.351, 9.496, 17.436], [8.131, 0.846, 12.788], [1.178, 7.928, 14.813], [4.772, 5.816, 16.218], [1.024, 6.759, 16.563], [9.217, 4.382, 15.272], [2.699, 0.744, 19.792], [5.138, 6.252, 10.646], [6.585, 5.388, 19.483], [8.582, 6.695, 13.437], [4.728, 1.819, 13.163], [6.149, 7.047, 14.899], [1.285, 2.854, 15.244], [9.413, 7.038, 16.087], [7.929, 0.485, 16.382], [9.3, 2.099, 17.013], [2.019, 5.932, 19.775]]}, "structure_after_r2SCAN": {"cell_angstrom": [10.5, 10.5, 29.0], "elements": "Si O O O O Si Si O O O Si O Si O O Si Si O Si Si O O O O O O O Si O O Si O O O O O O O Si O Si Si O O Si O Si O O O O Si O O O O Si O O O Si O O Si O O Si O O Si Si Si O Hf Hf O O O O O O O O Hf O Hf O O O O O Hf O Hf O Hf O O O O O Hf Hf O O Hf Hf O O O O O Hf Hf O O O O Hf Hf O O O O Hf Hf O O O O Hf Hf O O Hf Hf O Hf Hf O O O Hf O Ca O Ca O Ca Zr O Ca Ca Ca O O O O O Zr O O", "tags": "000001011011011100101010101100101100001101100101011011011110000110100100221222121111112221212121122121112212111222111122122112111222222112212211111111111111111111", "positions_angstrom": [[2.89, 8.423, 5.94], [7.888, 6.806, 6.288], [8.286, 2.009, 7.267], [9.665, 8.575, 5.792], [4.387, 8.602, 5.365], [10.017, 3.421, 11.724], [6.776, 9.222, 8.822], [4.368, 3.986, 9.506], [2.56, 4.043, 13.517], [8.072, 8.752, 7.958], [2.291, 9.508, 11.049], [9.104, 3.964, 10.481], [1.938, 3.24, 7.007], [6.836, 10.201, 10.08], [1.903, 7.515, 17.176], [8.755, 5.458, 10.041], [1.843, 8.073, 8.481], [3.144, 2.26, 6.528], [8.235, 6.908, 11.826], [1.388, 6.0, 6.482], [5.611, 1.987, 10.761], [4.971, 0.527, 5.775], [1.762, 9.047, 12.506], [1.742, 9.541, 5.583], [7.315, 5.856, 10.82], [8.966, 5.626, 8.477], [9.552, 6.628, 10.867], [2.148, 3.739, 15.102], [0.643, 9.047, 7.94], [0.4, 2.81, 6.703], [0.036, 0.994, 10.346], [2.182, 4.626, 6.244], [5.265, 7.823, 12.017], [9.145, 2.739, 12.856], [7.006, 9.18, 5.53], [5.868, 2.868, 6.219], [1.496, 6.551, 8.014], [10.315, 5.756, 6.184], [1.977, 7.93, 13.689], [6.132, 8.014, 9.752], [8.16, 8.385, 6.364], [4.25, 1.296, 11.487], [9.326, 0.44, 11.139], [10.125, 0.452, 6.312], [8.85, 5.644, 6.853], [3.09, 2.167, 10.708], [0.329, 9.528, 6.402], [2.332, 8.196, 10.024], [4.987, 1.571, 8.279], [0.566, 2.432, 11.002], [2.217, 6.544, 12.842], [9.874, 1.693, 7.284], [3.742, 10.265, 11.138], [5.946, 10.084, 12.426], [2.157, 7.042, 5.505], [7.806, 8.454, 11.805], [6.297, 8.975, 11.247], [2.531, 4.816, 10.956], [0.314, 4.686, 12.359], [5.635, 9.435, 7.695], [4.702, 1.822, 6.686], [6.578, 3.609, 8.581], [3.113, 8.473, 7.557], [1.874, 5.033, 12.452], [1.316, 0.016, 10.331], [1.97, 3.516, 8.592], [2.824, 3.555, 9.967], [10.328, 1.296, 8.769], [8.047, 4.34, 6.389], [5.432, 2.734, 9.33], [7.188, 3.207, 7.111], [5.518, 9.542, 6.082], [2.657, 1.999, 21.508], [9.656, 0.529, 22.902], [2.579, 7.339, 18.996], [6.152, 1.999, 21.513], [4.401, 4.486, 23.278], [4.407, 6.928, 23.329], [4.305, 8.225, 19.727], [4.408, 9.736, 23.274], [7.093, 1.996, 14.611], [3.34, 8.3, 14.478], [6.5, 0.802, 18.295], [4.574, 1.772, 18.009], [5.815, 4.444, 14.426], [9.659, 9.351, 18.956], [9.653, 4.527, 21.321], [9.651, 7.25, 21.516], [9.662, 9.778, 21.317], [-0.215, 0.713, 18.804], [0.909, 9.733, 23.272], [5.263, 8.667, 13.924], [2.654, 4.528, 21.323], [2.601, 4.107, 19.154], [9.654, 2.002, 21.515], [7.704, 7.39, 17.625], [0.81, 3.147, 19.731], [2.655, 7.248, 21.519], [7.902, 4.486, 23.277], [6.613, 5.727, 16.911], [6.159, 7.246, 21.51], [9.458, 2.444, 14.887], [7.417, 5.553, 14.976], [1.059, 8.712, 19.65], [0.909, 1.675, 23.325], [2.657, 0.529, 22.9], [5.191, 2.6, 14.571], [7.9, 6.931, 23.336], [7.858, 6.174, 19.278], [6.018, 8.439, 17.598], [8.164, 3.33, 19.603], [2.661, 9.773, 21.318], [6.155, 5.78, 22.905], [7.903, 3.116, 21.804], [5.219, 1.343, 16.166], [6.73, 9.571, 14.969], [3.715, 5.631, 18.387], [-0.433, 4.556, 17.792], [6.154, 0.531, 22.904], [7.904, 8.366, 21.801], [2.656, 2.423, 18.05], [0.902, 4.483, 23.277], [7.908, 9.739, 23.269], [4.491, 3.228, 19.6], [9.729, 5.557, 19.448], [0.904, 8.364, 21.801], [-0.644, 7.302, 18.227], [4.032, 0.14, 18.821], [9.047, 0.443, 14.672], [4.402, 1.68, 23.331], [4.404, 3.119, 21.803], [4.408, 8.364, 21.802], [0.898, 6.925, 23.331], [6.155, 9.776, 21.32], [9.65, 5.779, 22.907], [5.834, 9.583, 19.143], [7.825, 8.778, 19.63], [0.905, 3.117, 21.801], [2.652, 5.778, 22.908], [1.697, 5.166, 15.752], [7.902, 1.679, 23.33], [6.156, 4.524, 21.322], [9.597, 2.614, 18.497], [3.627, 3.458, 15.731], [8.998, 8.749, 14.489], [8.632, 9.442, 17.188], [7.778, 0.907, 12.539], [0.668, 7.746, 14.64], [4.353, 5.912, 15.981], [0.341, 6.523, 16.397], [8.901, 4.308, 15.181], [1.947, 0.613, 19.508], [4.976, 6.241, 10.522], [6.114, 4.872, 19.072], [8.328, 6.464, 13.329], [4.325, 1.688, 13.029], [5.88, 7.037, 14.671], [0.958, 2.661, 15.149], [8.795, 6.972, 15.92], [7.332, 0.514, 16.19], [8.76, 2.022, 16.809], [1.315, 5.843, 19.499]]}, "run_times": ["melt and quench of 2 cells with the learned potential PET-MAD, 64 runs (162 atoms): 1,955 to 5,903 s each on 4 vCPUs (AMD EPYC, Intel Xeon).", "r²SCAN relaxation, 127 runs (162 atoms): 81 to 926 s each on 16 vCPUs (AMD EPYC, Intel Xeon).", "HSE06 single point, 4 runs (162 atoms): 489 to 983 s each on 16 vCPUs (AMD EPYC, Intel Xeon)."]}